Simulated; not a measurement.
{"material": "amorphous Si₄₅Ba₃₀B₁₈La₇ oxide", "nominal_atomic_percent": {"B": 6.99, "Ba": 11.65, "La": 2.72, "O": 61.17, "Si": 17.48}, "how_its_cells_were_made": "The learned potential PET-MAD-S 1.6 cooled 6 melts of about 102 atoms (starting temperature 4000 to 4500 K) at 110 to 120 K/ps, with its pressure corrected to DFT's, to 45% of their starting temperature, and then to 300 K in a few ps. VASP, in r²SCAN+rVV10 without spin, then relaxed each glass's atoms and volume at 0 K. Springs kept the hot anions from pairing. So fast a quench leaves more disorder than a real glass has, and the composition may really crystallise or unmix.", "cell": "Number 1 of 6. One cell's values scatter about the glass's.", "atoms_in_the_cell": {"B": 7, "Ba": 12, "La": 3, "O": 63, "Si": 18}, "structure": {"method": "A learned potential's quench, last relaxed in r²SCAN+rVV10 by our DFT code.", "cubic_cell_side_angstrom": 11.616, "positions_angstrom": {"B": [[6.92, 7.55, 1.06], [2.62, 0.35, 8.74], [0.9, 3.28, 10.76], [5.23, 8.59, 2.49], [3.52, 6.23, 7.46], [0.03, 2.22, 5.87], [4.7, 7.14, 5.36]], "Ba": [[11.14, 0.49, 8.78], [3.15, 1.09, 5.93], [1.85, 8.33, 2.02], [4.08, 3.51, 9.4], [4.29, 7.95, 10.45], [0.81, 9.28, 6.41], [6.38, 10.99, 10.88], [11.59, 0.45, 2.89], [9.85, 7.89, 10.77], [7.04, 5.85, 8.49], [2.44, 5.03, 4.86], [7.37, 6.13, 4.06]], "La": [[0.24, 4.79, 8.18], [9.14, 11.48, 5.59], [8.94, 9.57, 2.62]], "O": [[0.02, 0.86, 5.81], [7.17, 6.18, 1.19], [0.07, 3.38, 2.99], [6.38, 0.49, 8.09], [4.63, 6.44, 4.24], [7.19, 2.95, 8.85], [3.07, 1.23, 0.75], [9.73, 7.33, 3.0], [0.37, 2.85, 9.63], [6.17, 3.67, 4.06], [0.61, 7.54, 4.26], [1.97, 11.19, 7.82], [4.66, 1.99, 2.75], [11.51, 7.2, 7.6], [5.36, 10.58, 6.05], [2.37, 0.92, 3.35], [5.8, 8.01, 5.61], [7.14, 8.24, 11.57], [3.64, 7.06, 6.3], [9.07, 3.72, 3.27], [9.01, 1.05, 3.62], [10.78, 0.27, 11.48], [10.9, 9.5, 1.13], [11.41, 5.82, 10.47], [3.57, 1.25, 8.44], [4.25, 3.46, 5.92], [9.64, 2.03, 1.34], [7.62, 4.02, 11.28], [2.5, 3.34, 2.21], [7.59, 10.01, 7.18], [0.01, 9.73, 10.17], [1.86, 4.36, 10.72], [5.4, 9.71, 8.71], [7.43, 9.92, 4.47], [5.59, 4.2, 1.53], [9.79, 7.4, 5.59], [2.09, 0.36, 10.08], [2.03, 7.07, 11.4], [5.51, 5.49, 10.79], [8.45, 11.28, 0.96], [1.41, 10.82, 0.68], [10.45, 10.21, 4.15], [10.85, 5.37, 4.44], [4.47, 6.18, 8.39], [5.87, 2.02, 10.9], [7.16, 2.23, 2.12], [6.65, 2.34, 6.3], [10.15, 10.09, 7.32], [8.53, 1.54, 10.64], [9.62, 5.45, 7.52], [0.97, 3.03, 6.43], [4.35, 8.19, 1.61], [3.89, 10.45, 11.4], [4.97, 9.42, 3.6], [2.37, 5.48, 7.52], [6.62, 8.2, 2.31], [10.52, 2.86, 5.26], [0.58, 2.85, 0.43], [8.91, 7.88, 8.06], [0.89, 5.33, 1.34], [6.5, 4.99, 6.24], [8.69, 10.01, 9.63], [8.83, 1.32, 7.48]], "Si": [[8.68, 2.23, 2.64], [1.14, 5.77, 11.33], [5.83, 3.65, 5.7], [10.71, 7.02, 4.24], [5.86, 3.03, 2.61], [2.72, 11.49, 11.49], [9.3, 0.82, 0.28], [11.57, 10.41, 11.59], [9.99, 6.97, 7.16], [10.5, 3.87, 4.02], [6.08, 10.56, 7.58], [1.0, 3.75, 1.71], [3.13, 1.79, 2.26], [5.95, 9.51, 4.92], [7.27, 2.61, 10.5], [6.42, 4.97, 0.35], [8.85, 9.56, 8.13], [7.33, 1.78, 7.67]]}}, "density": {"method": "The volume that VASP's r²SCAN+rVV10 gave after the learned potential's quench.", "known_error": "It was 4% from the measured density (root mean square) in 45 oxide glasses and dense films.", "g_per_cm3": 3.87}, "thermal_conductivity": {"method": "Calculated by the harmonic theory of Allen and Feldman, in r²SCAN+rVV10 without spin, by our plane-wave PAW DFT code. That relaxed the cell's atoms again at its volume, to 0.003 eV/Å, and found its force constants by perturbation theory, at 500 eV and Γ. They were interpolated to 4×4×4 wavevectors, with the long-ranged forces of the Born charges. A mode's diffusivity sums its couplings to the others by the heat flux, and we gave that sum's delta function a Gaussian's standard deviation of 1.2 meV, which is four spacings of the lower half of the modes. The modes have Bose–Einstein statistics, and the structure is frozen at every temperature. Anharmonicity, the long free paths of sound waves, any electrons' heat and a film's interfaces are left out.", "known_error": "It usually reads low, and it failed its check on films. For about 55 bulk oxide glasses at room temperature, it gave a median 0.8 of the measured value, and 0.65 to 1.1 for eight in ten. About a quarter of those were measured as diffusivities, which we multiplied by our own heat capacities. For 19 oxide and nitride films the median was 0.8 too, but that range was 0.5 to 1.6, and it predicted the changes between one laboratory's films no better than assuming none. In–Zn and In–Ga–Zn oxides read 0.45 to 0.75, and no oxide of Hf or Zr could be checked. Other temperatures are nearly unchecked, and the cold values can be much lower still, as Si₃N₄'s was at 100 K.", "cautions": ["Some of these results are doubtful; see the notes after them."], "at_300_k_w_per_m_k": 0.505, "along_x_y_and_z_at_300_k_w_per_m_k": [0.456, 0.487, 0.572], "by_temperature_w_per_m_k": {"100 K": 0.309, "150 K": 0.386, "200 K": 0.439, "250 K": 0.477, "300 K": 0.505, "400 K": 0.545, "500 K": 0.57, "600 K": 0.587}, "notes_on_the_results": {"cautions": ["In this cell, some interpolated modes away from Γ are imaginary, and are left out."]}}, "dielectric_response": {"method": "Perturbation theory in r²SCAN+rVV10 by our DFT code, on a shifted 2×2×2 mesh, with the ions' part from the harmonic modes at Γ. One soft mode can dominate that part in a cell.", "known_error": "These weren't themselves checked against measurements. In 356 oxide cells both constants were a median 2% above those of a method in VASP, whose static constant erred by about 25% against measured oxides. That one was 1.6 to 1.8 times too high for five of nine films with much La or Zr, and only 0.4 to 0.6 of the four highest measured constants, those of Nb₂O₅, SrTa₂O₆, LaLuO₃ and a bismuth borate.", "electronic_dielectric_constant": 2.74, "static_dielectric_constant": 9.15, "mean_born_charges_e": {"B": 2.08, "Ba": 2.63, "La": 3.83, "O": -1.81, "Si": 3.14}}, "run_times": ["r²SCAN+rVV10 relaxation, perturbation theory with a field and Allen–Feldman sums in our DFT code (103 atoms): 585 s on 16 vCPUs (AMD EPYC)."]}